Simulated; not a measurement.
{"formula": "K4CuAgAs2", "space_group": "C2/m", "property": "lattice thermal conductivity", "of": {"temperature_K": 300}, "method": {"name": "the phonons' Boltzmann equation with three-phonon, four-phonon and isotope scattering, and wave-like tunnelling between branches, on forces from r²SCAN+rVV10", "program": "The DFT code, phono3py 4.13 and FourPhonon 1.3, with our own scripts for the force constants", "known_error": "In our test of r²SCAN near 300 K on 44 crystals that are bonded in three dimensions, it lay typically 13% above single crystals' measured values and 50% above polycrystals', and one in ten was off by a factor of 2."}, "notes": ["Cu and Ag are ordered here on sites with like surroundings, over which a real sample may mix them at random. The conductivity is the ordered model's. Scattering by disorder is left out, so the disordered alloy's may be several times lower, above all where it mixes unlike masses.", "The conductivity is a mean over directions, for the perfect lattice as it is at 0 K, whether or not that survives to this temperature.", "The force constants were fitted to the forces in 178 randomly displaced supercells, with Born charges found by perturbation theory with r²SCAN.", "The strongest bonds set the cubic forces' share, which says little of a loosely held atom.", "The carriers' medians are weighted by the heat that each mode carries, and that of the free path needn't be the product of the other two. These medians follow whichever modes still carry the heat, so more scattering can raise them.", "Branches are counted from the lowest at each wavevector.", "The phonons' mesh has 1,386 wavevectors, and a listed mode's share of the heat is that of all its equivalent wavevectors together. The modes nearest Γ also stand for the longer waves that the mesh misses, so their shares, and those of the lowest frequencies, depend on the mesh.", "Tunnelling between branches is in the conductivity, and is left out of the shares of the heat and of the medians.", "Wavevectors q are in the reciprocal axes of the conventional cell. After ≡ comes the shortest equivalent one.", "The remaining notes are on the crystal's structure and ground state.", "The gap in r²SCAN+rVV10 is typically 20 to 30% too narrow, by our tests."], "structure": {"cell": {"a": 7.716, "b": 9.914, "c": 5.857, "beta": 92.03}, "sites": [["K", "8j", 0.1427, 0.3296, 0.2505], ["Cu", "2a", 0, 0, 0], ["Ag", "2c", 0, 0, 0.5], ["As", "4i", 0.2505, 0, 0.2337]], "relaxed_in": "r²SCAN+rVV10", "starting_structure": "a calculated one from the Open Quantum Materials Database"}, "values": {"conductivity_W_per_m_K": 1.4, "conductivity_by_axis_W_per_m_K": {"a": 1.4, "b": 1.4, "c": 1.5}, "isotopically_pure_conductivity_W_per_m_K": 1.4, "conductivity_in_100_nm_grains_W_per_m_K": 1.2, "conductivity_by_axis_within_one_100_nm_grain_W_per_m_K": {"a": 1.1, "b": 1.2, "c": 1.2}, "frequency_below_which_heat_is_carried_in_100_nm_grains_cm-1": {"50%": 42, "90%": 111}, "percent_of_heat_by_the_lowest_three_branches_in_100_nm_grains": 73, "lattice_thermal_diffusivity_mm2_per_s": 0.98, "isochoric_heat_capacity_MJ_per_m3_K": 1.44, "heat_carriers": {"median_free_path_nm": 13, "median_speed_km_per_s": 2.0, "median_lifetime_ps": 6.2, "percent_of_heat_capacity_that_carries_half_the_heat": 1.5}, "frequency_below_which_heat_is_carried_cm-1": {"50%": 37, "90%": 104}, "percent_of_heat_by_frequency_cm-1": {"0 to 20": 22, "20 to 40": 32, "40 to 60": 24, "60 to 80": 5, "80 to 100": 6, "100 to 120": 5, "120 to 140": 3, "over 140": 3}, "percent_of_heat_by_branch": {"1": 25, "2": 29, "3": 23, "4": 2, "5": 1, "6": 1, "7 to 24": 18}, "modes_that_carry_the_most_heat": [{"branch": 3, "at": "q = (1/9, 0, 0)", "equivalent_wavevectors": 2, "frequency_cm-1": 18, "speed_km_per_s": 3.6, "lifetime_ps": 35, "percent_of_heat": 1.7}, {"branch": 2, "at": "q = (1/9, 0, 0)", "equivalent_wavevectors": 2, "frequency_cm-1": 13, "speed_km_per_s": 2.7, "lifetime_ps": 63, "percent_of_heat": 1.7}, {"branch": 1, "at": "q = (1/9, 1/7, 0)", "equivalent_wavevectors": 4, "frequency_cm-1": 15, "speed_km_per_s": 2.5, "lifetime_ps": 43, "percent_of_heat": 1.7}, {"branch": 2, "at": "q = (0, 0, 1/11)", "equivalent_wavevectors": 2, "frequency_cm-1": 14, "speed_km_per_s": 2.8, "lifetime_ps": 50, "percent_of_heat": 1.6}, {"branch": 3, "at": "q = (0, 1/7, 0)", "equivalent_wavevectors": 2, "frequency_cm-1": 18, "speed_km_per_s": 3.7, "lifetime_ps": 30, "percent_of_heat": 1.5}, {"branch": 1, "at": "q = (0, 1/7, 1/11)", "equivalent_wavevectors": 4, "frequency_cm-1": 15, "speed_km_per_s": 2.6, "lifetime_ps": 30, "percent_of_heat": 1.4}, {"branch": 2, "at": "q = (1/9, 1/7, 0)", "equivalent_wavevectors": 4, "frequency_cm-1": 16, "speed_km_per_s": 2.4, "lifetime_ps": 34, "percent_of_heat": 1.3}, {"branch": 3, "at": "q = (0, 0, 1/11)", "equivalent_wavevectors": 2, "frequency_cm-1": 17, "speed_km_per_s": 3.4, "lifetime_ps": 26, "percent_of_heat": 1.2}], "heat_capacity_weighted_anharmonic_linewidth_percent_of_frequency": 3.3, "cubic_forces_at_classical_thermal_displacements_percent_of_harmonic": 26, "four_phonon_percent_of_heat_carrying_phonons_scattering": 12, "tunnelling_percent_of_conductivity": 10}, "ground_state": {"method": "r²SCAN+rVV10", "program": "dft", "energy_above_hull_meV_per_atom": 1, "magnetic_order": "none"}, "notes_on_the_results": {"notes": ["The conductivity would be 13% higher without four-phonon scattering, and unchanged in the relaxation-time approximation.", "Our own correction for the longest sound waves, which phono3py's mesh samples poorly, gives 9% of the conductivity.", "The grains' walls are taken to scatter every phonon. The conductivity in grains includes 0.14 W/(m K) of tunnelling, which was calculated again with the walls' scattering added to the modes' widths. The values by axis within one grain include tunnelling.", "Tunnelling isn't calculated again for the mean values without four-phonon scattering and with one isotope of each element, but is held at 0.14 W/(m K).", "By the fitted force constants, the lowest optical mode at Γ is 70 cm⁻¹, moving the atoms mostly along b, with 58% of its kinetic energy on K and 42% on As; and the lowest mode of the waves that double the cell, at the zone-boundary point q = (1, 0, 0) ≡ (0, 1, 0), is 37 cm⁻¹, with 37% of its kinetic energy on As, 32% on Ag, 16% on Cu and 14% on K. Under 40 cm⁻¹ the fit can be off by tens of cm⁻¹, and can hide a weak instability. A mode can be low because its atoms are heavy, so these shares needn't show which atom is held most loosely.", "A separate calculation of its harmonic spectrum, by frozen waves, found no imaginary mode at its own wavevectors."]}, "run_times": {"this_property": ["Drawing of randomly displaced supercells: 1 s on 4 vCPUs (AMD EPYC).", "r²SCAN+rVV10 single point, 144 runs: from 9 s (32 atoms, 2×2×2 k-mesh) to 34 s (24 atoms, 3×3×3 k-mesh) on 16 vCPUs (Intel Xeon), summing to 40 min.", "r²SCAN+rVV10 single point, 38 runs: from 22 s (24 atoms, 2×2×2 k-mesh) to 44 s (32 atoms, 6 k-points) on 4 vCPUs (Intel Xeon), summing to 19 min.", "r²SCAN DFPT permittivity and Born charges with their ground state (8 atoms, 75 k-points, further k-points of its own for the field's response): 62 s on 16 vCPUs (Intel Xeon).", "phono3py and FourPhonon, phonon Boltzmann transport with three-phonon scattering and randomly sampled four-phonon processes, after a fit of force constants to given forces (8 atoms, 1,386 three-phonon q-points): 5.2 min on 16 vCPUs (AMD EPYC).", "Together these used 14 vCPU-hours."]}}